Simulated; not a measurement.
{"formula": "Ca2Ti3O8", "space_group": "C2/m", "property": "lattice thermal conductivity", "of": {"temperature_K": 300}, "method": {"name": "the phonons' Boltzmann equation with three-phonon, four-phonon and isotope scattering, and wave-like tunnelling between branches, on forces from r²SCAN", "program": "The DFT code, phono3py 4.13 and FourPhonon 1.3, with our own scripts for the force constants", "known_error": "In our test of r²SCAN near 300 K on 7 crystals with such strongly damped phonons, it was typically a factor of 1.4 from the measured value, and mostly too low."}, "notes": ["The crystal is taken as perfectly ordered, and any mixing of its elements on one kind of site, as in a solid solution, would usually lower the conductivity, and greatly if their masses differ widely.", "The conductivity is a mean over directions, for the perfect lattice as it is at 0 K, whether or not that survives to this temperature.", "The force constants were fitted to the forces in 108 randomly displaced supercells, with Born charges found by perturbation theory with r²SCAN.", "The strongest bonds set the cubic forces' share, which says little of a loosely held atom.", "The carriers' medians are weighted by the heat that each mode carries, and that of the free path needn't be the product of the other two. These medians follow whichever modes still carry the heat, so more scattering can raise them.", "Branches are counted from the lowest at each wavevector.", "The phonons' mesh has 630 wavevectors, and a listed mode's share of the heat is that of all its equivalent wavevectors together. The modes nearest Γ also stand for the longer waves that the mesh misses, so their shares, and those of the lowest frequencies, depend on the mesh. The four-phonon rates are sampled at random, so the lifetime and share of a mode that is scattered mostly that way can be far off.", "Tunnelling between branches is in the conductivity, and is left out of the shares of the heat and of the medians.", "The grains' walls are taken to scatter every phonon. The values by axis within one grain have the bulk crystal's tunnelling.", "An element's sites are numbered in the order in which the structure lists them.", "Wavevectors q are in the reciprocal axes of the conventional cell.", "The remaining notes are on the crystal's structure and ground state.", "In a wide-gap oxide of Ti, V, Nb, Ta, Mo or W, the gap in r²SCAN is typically 0 to 15% below the measured edge of absorption, by our tests."], "caution": "Some of these results are doubtful; see the notes after them.", "structure": {"cell": {"a": 11.134, "b": 6.07, "c": 5.05, "beta": 110.51}, "sites": [["Ca", "4i", 0.2747, 0, 0.8382], ["Ti", "2a", 0, 0, 0], ["Ti", "4h", 0, 0.2662, 0.5], ["O", "4i", 0.0994, 0, 0.4054], ["O", "4i", 0.3965, 0, 0.548], ["O", "8j", 0.1037, 0.2201, 0.8933]], "relaxed_in": "r²SCAN", "starting_structure": "a calculated one from the Materials Project"}, "values": {"conductivity_W_per_m_K": 3.1, "conductivity_by_axis_W_per_m_K": {"a": 2.9, "b": 3.0, "c": 3.6}, "principal_conductivities_W_per_m_K": [2.7, 3.0, 3.6], "isotopically_pure_conductivity_W_per_m_K": 3.1, "conductivity_in_100_nm_grains_W_per_m_K": 2.5, "conductivity_by_axis_within_one_100_nm_grain_W_per_m_K": {"a": 2.1, "b": 2.6, "c": 2.9}, "frequency_below_which_heat_is_carried_in_100_nm_grains_cm-1": {"50%": 85, "90%": 282}, "percent_of_heat_by_the_lowest_three_branches_in_100_nm_grains": 64, "lattice_thermal_diffusivity_mm2_per_s": 1.2, "isochoric_heat_capacity_MJ_per_m3_K": 2.54, "heat_carriers": {"median_free_path_nm": 21, "median_speed_km_per_s": 3.9, "median_lifetime_ps": 5.3, "percent_of_heat_capacity_that_carries_half_the_heat": 0.43}, "frequency_below_which_heat_is_carried_cm-1": {"50%": 67, "90%": 244}, "percent_of_heat_by_frequency_cm-1": {"0 to 50": 32, "50 to 100": 35, "100 to 150": 13, "150 to 200": 7, "200 to 250": 4, "250 to 300": 3, "300 to 350": 2, "over 350": 5}, "percent_of_heat_by_branch": {"1": 21, "2": 30, "3": 22, "4": 4, "5": 3, "6": 3, "7 to 39": 17}, "modes_that_carry_the_most_heat": [{"branch": 3, "at": "q = (1/5, 0, 0)", "equivalent_wavevectors": 2, "frequency_cm-1": 49, "speed_km_per_s": 7.5, "lifetime_ps": 21, "percent_of_heat": 6.0}, {"branch": 3, "at": "q = (0, 0, 1/9)", "equivalent_wavevectors": 2, "frequency_cm-1": 63, "speed_km_per_s": 8.0, "lifetime_ps": 9.9, "percent_of_heat": 4.1}, {"branch": 1, "at": "q = (0, 1/7, 0)", "equivalent_wavevectors": 2, "frequency_cm-1": 26, "speed_km_per_s": 3.3, "lifetime_ps": 44, "percent_of_heat": 3.4}, {"branch": 2, "at": "q = (0, 0, 1/9)", "equivalent_wavevectors": 2, "frequency_cm-1": 34, "speed_km_per_s": 4.4, "lifetime_ps": 25, "percent_of_heat": 3.2}, {"branch": 3, "at": "q = (1/5, 0, −1/9)", "equivalent_wavevectors": 2, "frequency_cm-1": 68, "speed_km_per_s": 8.2, "lifetime_ps": 7.0, "percent_of_heat": 3.0}, {"branch": 2, "at": "q = (1/5, 0, 0)", "equivalent_wavevectors": 2, "frequency_cm-1": 27, "speed_km_per_s": 4.1, "lifetime_ps": 33, "percent_of_heat": 3.0}, {"branch": 2, "at": "q = (1/5, 0, −1/9)", "equivalent_wavevectors": 2, "frequency_cm-1": 35, "speed_km_per_s": 4.4, "lifetime_ps": 23, "percent_of_heat": 2.8}, {"branch": 1, "at": "q = (1/5, 1/7, 0)", "equivalent_wavevectors": 4, "frequency_cm-1": 41, "speed_km_per_s": 4.3, "lifetime_ps": 11, "percent_of_heat": 2.2}], "heat_capacity_weighted_anharmonic_linewidth_percent_of_frequency": 7.2, "cubic_forces_at_classical_thermal_displacements_percent_of_harmonic": 14, "four_phonon_percent_of_heat_carrying_phonons_scattering": 19, "tunnelling_percent_of_conductivity": 25}, "ground_state": {"method": "r²SCAN", "program": "dft", "energy_above_hull_meV_per_atom": 9, "magnetic_order": "none"}, "notes_on_the_results": {"notes": ["The direction of the lowest principal value lies 3° from the normal to b and c.", "The conductivity would be 26% higher without four-phonon scattering, and unchanged in the relaxation-time approximation.", "Our own correction for the longest sound waves, which phono3py's mesh samples poorly, gives 13% of the conductivity.", "Tunnelling isn't calculated again for the mean values without four-phonon scattering, with one isotope of each element and in grains, but is held at 0.79 W/(m K).", "By the fitted force constants, the lowest optical mode at Γ is 96 cm⁻¹, moving the atoms mostly along a, with 89% of its kinetic energy on Ti (89% on Ti2); and the lowest mode of the waves that double the cell, at q = (1, 0, 1/2), is 76 cm⁻¹, with 96% of its kinetic energy on Ti (69% on Ti2 and 27% on Ti1).", "At 300 K its phonons are strongly damped. Heat then also shifts their frequencies, which is left out, and can change the value by a third or more.", "A separate calculation of its harmonic spectrum, by frozen waves, found no imaginary mode at its own wavevectors."]}, "run_times": {"this_property": ["Drawing of randomly displaced supercells: 1 s on 4 vCPUs (AMD EPYC).", "r²SCAN single point, 107 runs: from 6 s (39 atoms, 4 k-points) to 64 s (52 atoms, 2×2×2 k-mesh) on 4 vCPUs, summing to 38 min.", "r²SCAN single point, 5 runs: from 8 s (39 atoms, 18 k-points) to 18 s (65 atoms, 12 k-points) on 16 vCPUs, summing to 61 s.", "r²SCAN DFPT permittivity and Born charges with their ground state (13 atoms, 60 k-points, further k-points of its own for the field's response): 29 s on 4 vCPUs (Intel Xeon Platinum 8375C).", "phono3py and FourPhonon, phonon Boltzmann transport with three-phonon scattering and randomly sampled four-phonon processes, after a fit of force constants to given forces (13 atoms, 630 three-phonon q-points): 6.2 min on 16 vCPUs (AMD EPYC).", "Together these used 4.5 vCPU-hours."]}}